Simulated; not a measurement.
{"material": "amorphous In₆₁Mg₂₀Zn₁₉ oxide", "nominal_atomic_percent": {"In": 26.46, "Mg": 8.68, "O": 56.62, "Zn": 8.24}, "how_its_cells_were_made": "The learned potential PET-MAD-S 1.6 cooled 6 melts of about 98 atoms (starting temperature 3000 to 3300 K) at 67 to 210 K/ps, with its pressure corrected to DFT's, to 45% of their starting temperature, and then to 300 K in a few ps. VASP, in r²SCAN+rVV10 without spin, then relaxed each glass's atoms and volume at 0 K. Springs kept the hot anions from pairing. So fast a quench leaves more disorder than a real glass has, and the composition may really crystallise or unmix.", "cell": "Number 1 of 6. One cell's values scatter about the glass's.", "atoms_in_the_cell": {"In": 26, "Mg": 9, "O": 56, "Zn": 8}, "structure": {"method": "A learned potential's quench, last relaxed in r²SCAN+rVV10 by our DFT code.", "cubic_cell_side_angstrom": 10.807, "positions_angstrom": {"In": [[6.03, 3.25, 3.58], [2.53, 2.88, 0.87], [5.98, 6.22, 5.19], [8.98, 10.26, 7.22], [3.67, 0.76, 4.24], [9.37, 7.42, 4.94], [7.34, 2.97, 6.56], [1.29, 9.68, 6.98], [3.42, 5.41, 2.73], [8.44, 10.02, 2.13], [6.5, 9.3, 4.78], [7.74, 0.91, 9.82], [2.0, 4.71, 8.69], [5.31, 8.73, 1.91], [7.64, 5.37, 8.58], [4.34, 6.81, 7.8], [5.23, 3.03, 9.93], [10.36, 7.28, 9.13], [7.12, 8.66, 9.98], [0.51, 10.21, 4.13], [7.93, 3.87, 0.81], [0.45, 0.01, 9.78], [1.59, 6.72, 5.88], [9.42, 4.4, 3.71], [5.02, 6.17, 0.08], [4.05, 3.71, 6.32]], "Mg": [[10.47, 4.52, 6.56], [9.2, 1.49, 4.86], [0.96, 1.87, 6.59], [10.6, 7.56, 1.94], [4.19, 9.64, 9.72], [5.99, 0.57, 7.2], [7.63, 6.62, 2.53], [10.75, 1.64, 2.1], [2.14, 10.42, 1.46]], "O": [[2.47, 9.99, 5.13], [0.69, 3.37, 7.74], [3.73, 7.21, 1.45], [1.01, 9.03, 2.45], [8.71, 4.26, 7.25], [6.71, 7.4, 0.88], [1.57, 0.64, 8.09], [6.85, 4.73, 2.3], [7.95, 3.01, 4.4], [5.61, 10.06, 0.23], [6.58, 10.31, 2.87], [3.85, 1.57, 10.68], [3.68, 3.24, 8.44], [2.6, 6.79, 4.06], [3.21, 6.18, 9.58], [6.04, 7.62, 3.56], [0.46, 6.08, 7.75], [9.67, 3.19, 1.86], [6.53, 2.14, 8.47], [6.37, 4.77, 10.1], [10.66, 5.73, 5.02], [9.67, 1.29, 9.13], [2.66, 8.14, 7.26], [9.66, 0.46, 3.23], [1.05, 1.08, 0.61], [5.2, 7.87, 9.41], [1.61, 1.07, 3.18], [9.16, 4.52, 10.06], [4.35, 10.66, 8.09], [5.89, 5.28, 7.17], [9.64, 5.82, 2.13], [5.55, 2.51, 5.69], [0.45, 7.01, 0.15], [10.53, 9.29, 8.44], [8.23, 8.89, 5.82], [9.01, 8.21, 2.95], [1.85, 3.99, 2.55], [6.81, 2.06, 0.49], [4.13, 4.36, 0.92], [4.65, 1.94, 2.79], [10.61, 2.97, 5.04], [5.16, 10.66, 5.48], [2.98, 5.4, 6.8], [2.31, 9.5, 10.45], [4.69, 4.77, 4.33], [10.62, 0.3, 5.99], [7.88, 0.94, 6.26], [8.68, 10.01, 0.11], [7.27, 10.17, 8.47], [3.73, 9.97, 2.61], [8.33, 7.27, 8.91], [1.11, 3.9, 10.46], [7.95, 5.94, 4.53], [5.3, 7.91, 6.23], [0.31, 8.44, 5.48], [2.67, 2.28, 5.53]], "Zn": [[10.67, 4.86, 0.79], [3.26, 1.33, 8.67], [4.02, 9.43, 6.51], [1.52, 2.92, 4.08], [10.29, 3.13, 9.24], [5.37, 0.84, 1.38], [2.74, 8.54, 3.48], [2.32, 7.56, 10.76]]}}, "density": {"method": "The volume that VASP's r²SCAN+rVV10 gave after the learned potential's quench.", "known_error": "It was 4% from the measured density (root mean square) in 45 oxide glasses and dense films.", "g_per_cm3": 6.08}, "thermal_conductivity": {"method": "Calculated by the harmonic theory of Allen and Feldman, in r²SCAN+rVV10 without spin, by our plane-wave PAW DFT code. That relaxed the cell's atoms again at its volume, to 0.003 eV/Å, and found its force constants by perturbation theory, at 500 eV and Γ. They were interpolated to 4×4×4 wavevectors, with the long-ranged forces of the Born charges. A mode's diffusivity sums its couplings to the others by the heat flux, and we gave that sum's delta function a Gaussian's standard deviation of 1.1 meV, which is four spacings of the lower half of the modes. The modes have Bose–Einstein statistics, and the structure is frozen at every temperature. Anharmonicity, the long free paths of sound waves, any electrons' heat and a film's interfaces are left out.", "known_error": "It usually reads low, and it failed its check on films. For about 55 bulk oxide glasses at room temperature, it gave a median 0.8 of the measured value, and 0.65 to 1.1 for eight in ten. About a quarter of those were measured as diffusivities, which we multiplied by our own heat capacities. For 19 oxide and nitride films the median was 0.8 too, but that range was 0.5 to 1.6, and it predicted the changes between one laboratory's films no better than assuming none. In–Zn and In–Ga–Zn oxides read 0.45 to 0.75, and no oxide of Hf or Zr could be checked. Other temperatures are nearly unchecked, and the cold values can be much lower still, as Si₃N₄'s was at 100 K.", "at_300_k_w_per_m_k": 0.781, "along_x_y_and_z_at_300_k_w_per_m_k": [0.763, 0.813, 0.768], "by_temperature_w_per_m_k": {"100 K": 0.421, "150 K": 0.563, "200 K": 0.664, "250 K": 0.734, "300 K": 0.781, "400 K": 0.839, "500 K": 0.869, "600 K": 0.887}}, "dielectric_response": {"method": "Perturbation theory in r²SCAN+rVV10 by our DFT code, on a shifted 2×2×2 mesh, with the ions' part from the harmonic modes at Γ. One soft mode can dominate that part in a cell.", "known_error": "These weren't themselves checked against measurements. In 356 oxide cells both constants were a median 2% above those of a method in VASP, whose static constant erred by about 25% against measured oxides. That one was 1.6 to 1.8 times too high for five of nine films with much La or Zr, and only 0.4 to 0.6 of the four highest measured constants, those of Nb₂O₅, SrTa₂O₆, LaLuO₃ and a bismuth borate.", "electronic_dielectric_constant": 4.18, "static_dielectric_constant": 14.5, "mean_born_charges_e": {"In": 3.18, "Mg": 2.04, "O": -2.11, "Zn": 2.11}}, "notes_on_the_results": {"remarks": ["1 of the 6 melts showed Bragg peaks at first, and ended amorphous only when cooled again, faster."]}, "run_times": ["r²SCAN+rVV10 relaxation, perturbation theory with a field and Allen–Feldman sums in our DFT code (99 atoms): 599 s on 16 vCPUs (AMD EPYC)."]}